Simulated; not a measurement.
{"material": "amorphous Si₅₃Al₄₇ oxynitride with 39% N", "nominal_atomic_percent": {"Al": 18.97, "N": 23.26, "O": 36.37, "Si": 21.4}, "how_its_cells_were_made": "The learned potential PET-MAD-S 1.6 cooled 6 melts of about 100 atoms (starting temperature 3800 to 4200 K) at 84 to 92 K/ps, with its pressure corrected to DFT's, to 45% of their starting temperature, and then to 300 K in a few ps. VASP, in r²SCAN+rVV10 without spin, then relaxed each glass's atoms and volume at 0 K. Springs kept the hot anions from pairing. So fast a quench leaves more disorder than a real glass has, and the composition may really crystallise or unmix.", "cell": "Number 5 of 6. One cell's values scatter about the glass's.", "atoms_in_the_cell": {"Al": 18, "N": 24, "O": 37, "Si": 23}, "structure": {"method": "A learned potential's quench, last relaxed in r²SCAN+rVV10 by our DFT code.", "cubic_cell_side_angstrom": 10.708, "positions_angstrom": {"Al": [[1.23, 2.23, 9.05], [0.53, 2.92, 0.75], [4.64, 8.13, 8.18], [3.35, 5.07, 7.68], [1.41, 9.12, 5.79], [8.88, 0.33, 9.78], [3.66, 3.54, 10.34], [10.32, 8.67, 0.06], [2.42, 5.4, 2.2], [8.07, 6.69, 1.38], [9.01, 6.26, 4.21], [1.89, 7.79, 8.6], [4.22, 8.94, 4.69], [2.78, 1.13, 5.12], [5.42, 8.61, 1.46], [6.59, 4.95, 2.64], [5.88, 10.46, 6.71], [3.03, 9.34, 0.13]], "N": [[0.36, 2.89, 7.67], [3.27, 9.25, 8.83], [5.67, 9.12, 3.37], [5.78, 0.98, 2.74], [2.64, 7.7, 4.98], [3.83, 3.49, 8.51], [7.14, 3.27, 1.69], [6.3, 6.75, 2.14], [9.52, 10.46, 0.79], [4.05, 7.85, 0.51], [3.43, 6.63, 8.76], [1.01, 1.44, 1.78], [3.46, 10.52, 4.1], [4.26, 5.21, 6.07], [8.48, 5.31, 2.66], [8.65, 7.62, 7.39], [9.1, 9.12, 9.31], [7.17, 5.32, 7.94], [6.29, 7.75, 8.88], [3.76, 2.58, 5.71], [0.77, 8.46, 7.31], [5.47, 3.88, 3.62], [1.23, 9.59, 0.32], [3.6, 2.13, 2.63]], "O": [[6.04, 2.79, 7.11], [2.25, 10.66, 6.46], [7.87, 7.63, 4.19], [6.58, 0.2, 5.23], [1.37, 2.09, 4.29], [8.28, 5.44, 5.52], [8.14, 10.25, 3.12], [7.0, 9.2, 0.95], [3.33, 5.17, 0.62], [4.05, 10.26, 1.3], [5.08, 7.1, 4.56], [7.97, 6.23, 10.43], [0.07, 4.08, 5.34], [7.0, 10.06, 7.91], [4.5, 0.78, 7.5], [3.23, 5.17, 3.84], [7.43, 1.14, 10.48], [1.49, 3.88, 2.23], [10.69, 6.64, 4.31], [0.31, 7.45, 9.52], [6.94, 3.41, 9.54], [9.34, 0.78, 8.16], [5.07, 2.71, 0.57], [2.4, 1.01, 8.92], [8.47, 3.08, 7.27], [9.93, 5.41, 7.53], [5.44, 5.56, 10.15], [9.54, 2.84, 3.35], [1.74, 6.97, 2.43], [9.23, 8.06, 1.5], [4.8, 9.01, 6.49], [1.88, 3.26, 10.36], [9.88, 1.56, 5.66], [9.7, 3.66, 0.83], [1.72, 5.24, 7.15], [0.74, 9.12, 4.17], [0.06, 1.48, 10.21]], "Si": [[10.48, 2.66, 4.65], [4.12, 0.45, 2.68], [6.39, 7.58, 3.64], [4.46, 2.52, 7.3], [5.39, 2.61, 2.44], [0.43, 0.3, 0.74], [6.76, 6.18, 9.37], [4.29, 3.98, 4.87], [7.66, 8.66, 8.39], [6.77, 2.54, 0.15], [1.17, 7.59, 3.83], [4.07, 6.42, 10.41], [9.67, 2.0, 7.24], [8.81, 3.72, 2.15], [6.64, 10.57, 3.66], [1.96, 2.36, 2.71], [0.37, 4.43, 6.94], [3.04, 10.67, 7.95], [8.41, 9.58, 1.66], [7.14, 3.63, 7.95], [10.09, 8.14, 8.19], [8.47, 5.95, 7.02], [3.67, 6.35, 4.98]]}}, "density": {"method": "The volume that VASP's r²SCAN+rVV10 gave after the learned potential's quench.", "known_error": "It was 4% from the measured density (root mean square) in 45 oxide glasses and dense films.", "g_per_cm3": 2.79}, "thermal_conductivity": {"method": "Calculated by the harmonic theory of Allen and Feldman, in r²SCAN+rVV10 without spin, by our plane-wave PAW DFT code. That relaxed the cell's atoms again at its volume, to 0.003 eV/Å, and found its force constants by perturbation theory, at 500 eV and Γ. They were interpolated to 4×4×4 wavevectors, with the long-ranged forces of the Born charges. A mode's diffusivity sums its couplings to the others by the heat flux, and we gave that sum's delta function a Gaussian's standard deviation of 1.6 meV, which is four spacings of the lower half of the modes. The modes have Bose–Einstein statistics, and the structure is frozen at every temperature. Anharmonicity, the long free paths of sound waves, any electrons' heat and a film's interfaces are left out.", "known_error": "It usually reads low, and it failed its check on films. For about 55 bulk oxide glasses at room temperature, it gave a median 0.8 of the measured value, and 0.65 to 1.1 for eight in ten. About a quarter of those were measured as diffusivities, which we multiplied by our own heat capacities. For 19 oxide and nitride films the median was 0.8 too, but that range was 0.5 to 1.6, and it predicted the changes between one laboratory's films no better than assuming none. In–Zn and In–Ga–Zn oxides read 0.45 to 0.75, and no oxide of Hf or Zr could be checked. Other temperatures are nearly unchecked, and the cold values can be much lower still, as Si₃N₄'s was at 100 K.", "at_300_k_w_per_m_k": 1.15, "along_x_y_and_z_at_300_k_w_per_m_k": [1.16, 1.16, 1.14], "by_temperature_w_per_m_k": {"100 K": 0.469, "150 K": 0.721, "200 K": 0.909, "250 K": 1.05, "300 K": 1.15, "400 K": 1.29, "500 K": 1.37, "600 K": 1.43}}, "dielectric_response": {"method": "Perturbation theory in r²SCAN+rVV10 by our DFT code, on a shifted 2×2×2 mesh, with the ions' part from the harmonic modes at Γ. One soft mode can dominate that part in a cell.", "known_error": "These weren't themselves checked against measurements. In 356 oxide cells both constants were a median 2% above those of a method in VASP, whose static constant erred by about 25% against measured oxides. That one was 1.6 to 1.8 times too high for five of nine films with much La or Zr, and only 0.4 to 0.6 of the four highest measured constants, those of Nb₂O₅, SrTa₂O₆, LaLuO₃ and a bismuth borate.", "electronic_dielectric_constant": 3.04, "static_dielectric_constant": 7.89, "mean_born_charges_e": {"Al": 2.72, "N": -2.2, "O": -1.85, "Si": 3.14}}, "run_times": ["r²SCAN+rVV10 relaxation, perturbation theory with a field and Allen–Feldman sums in our DFT code (102 atoms): 447 s on 16 vCPUs (AMD EPYC)."]}